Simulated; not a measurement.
{"material": "amorphous Al₈₁Si₁₉ oxide", "nominal_atomic_percent": {"Al": 31.21, "O": 61.46, "Si": 7.32}, "how_its_cells_were_made": "The learned potential PET-MAD-S 1.6 cooled 6 melts of about 102 atoms (starting temperature 3100 to 3400 K) at 69 to 76 K/ps, with its pressure corrected to DFT's, to 45% of their starting temperature, and then to 300 K in a few ps. VASP, in r²SCAN+rVV10 without spin, then relaxed each glass's atoms and volume at 0 K. Springs kept the hot anions from pairing. So fast a quench leaves more disorder than a real glass has, and the composition may really crystallise or unmix.", "cells": 6, "density": {"method": "The volume that VASP's r²SCAN+rVV10 gave after the learned potential's quench.", "known_error": "It was 4% from the measured density (root mean square) in 45 oxide glasses and dense films.", "g_per_cm3": 3.01}, "thermal_conductivity": {"method": "Calculated by the harmonic theory of Allen and Feldman, in r²SCAN+rVV10 without spin, by our plane-wave PAW DFT code. That relaxed each cell's atoms again at its volume, to 0.003 eV/Å, and found its force constants by perturbation theory, at 500 eV and Γ. They were interpolated to 4×4×4 wavevectors, with the long-ranged forces of the Born charges. A mode's diffusivity sums its couplings to the others by the heat flux, and we gave that sum's delta function a Gaussian's standard deviation of 1.5 meV, which is four spacings of the lower half of the modes. The modes have Bose–Einstein statistics, and the structure is frozen at every temperature. Anharmonicity, the long free paths of sound waves, any electrons' heat and a film's interfaces are left out.", "known_error": "It usually reads low, and it failed its check on films. For about 55 bulk oxide glasses at room temperature, it gave a median 0.8 of the measured value, and 0.65 to 1.1 for eight in ten. About a quarter of those were measured as diffusivities, which we multiplied by our own heat capacities. For 19 oxide and nitride films the median was 0.8 too, but that range was 0.5 to 1.6, and it predicted the changes between one laboratory's films no better than assuming none. In–Zn and In–Ga–Zn oxides read 0.45 to 0.75, and no oxide of Hf or Zr could be checked. Other temperatures are nearly unchecked, and the cold values can be much lower still, as Si₃N₄'s was at 100 K.", "numerical_tests": "In tests on three to fourteen oxide cells each, other k-points, a higher cutoff or HSE06 moved the value at 300 K by under 2%. Twice the atoms moved Al₂O₃'s by 2%, and SiO₂'s by −1 ± 8%. VASP's force constants, with our own sum, agreed within 3% in two cells.", "cautions": ["Some of these results are doubtful; see the notes after them."], "at_300_k_w_per_m_k": 1.34, "its_standard_error_over_the_cells": 0.03, "by_cell_at_300_k_w_per_m_k": {"1": 1.37, "2": 1.32, "3": 1.33, "4": 1.35, "5": 1.43, "6": 1.23}, "thermal_diffusivity_at_300_k_mm2_per_s": 0.574, "by_temperature_w_per_m_k": {"100 K": 0.517, "150 K": 0.813, "200 K": 1.04, "250 K": 1.21, "300 K": 1.34, "400 K": 1.5, "500 K": 1.59, "600 K": 1.65}, "notes_on_the_results": {"cautions": ["In cell 5, halving or doubling the Gaussian changes the value at 100 K by 11%."]}}, "minimum_thermal_conductivity": {"method": "Cahill and Pohl's formula, for comparison, with the speeds of sound from Voigt's averages of VASP's r²SCAN+rVV10 elastic constants. For those a learned potential proposed how the ions follow a strain.", "known_error": "For about 75 oxides and nitrides, the value at 300 K was a median 1.0 times the measured one, and 0.7 to 1.6 for eight in ten. Such cells' Young's moduli average about a fifth under the measured ones, so the speeds are probably a tenth low.", "longitudinal_and_transverse_speeds_km_per_s": [7.59, 4.23], "at_300_k_w_per_m_k": 1.4, "at_high_temperature_w_per_m_k": 1.8}, "thermodynamics": {"method": "Our harmonic sums over the same r²SCAN+rVV10 modes of our DFT code, at constant volume.", "known_error": "They weren't checked against measurements. They leave out anharmonicity, expansion, the glass transition and the configurational entropy.", "heat_capacity_j_per_g_k": {"100 K": 0.226, "150 K": 0.396, "200 K": 0.546, "250 K": 0.672, "300 K": 0.773, "400 K": 0.916, "500 K": 1.01, "600 K": 1.06}, "vibrational_entropy_at_300_k_j_per_k_and_mole_of_atoms": 13.1, "zero_point_energy_mev_per_atom": 94.2}, "vibrations": {"method": "Our sums over the same harmonic r²SCAN+rVV10 modes and Allen–Feldman diffusivities of our DFT code, with the cells pooled. A participation ratio is 1 where all atoms share a mode's energy equally.", "known_error": "They weren't checked against measurements. In four cells of various glasses, VASP's wavenumbers agreed within about 5 cm⁻¹ (root mean square). So small a cell describes the lowest band poorly, and overstates a localised mode's participation ratio.", "columns": ["per cent of the modes", "their mean diffusivity in mm²/s", "per cent of the conductivity at 300 K", "their mean participation ratio at Γ", "per cent of the infrared intensity at Γ, by the Born charges of every cell"], "by_wavenumber_per_cm": {"0 to 100": [2.6, 1.274, 9.1, 0.36, 0.4], "100 to 200": [10.6, 0.753, 21.2, 0.48, 1.5], "200 to 300": [13.8, 0.66, 22.4, 0.5, 3.4], "300 to 400": [14.3, 0.59, 18.6, 0.49, 8.5], "400 to 500": [11.9, 0.518, 11.8, 0.47, 10.7], "500 to 600": [11.0, 0.437, 7.7, 0.43, 12.9], "600 to 700": [10.2, 0.335, 4.5, 0.38, 16.1], "700 to 800": [8.8, 0.267, 2.5, 0.29, 16.9], "800 to 900": [6.7, 0.252, 1.4, 0.2, 12.5], "900 to 1000": [5.2, 0.182, 0.6, 0.12, 6.5], "1000 to 1100": [3.2, 0.153, 0.2, 0.07, 5.9], "1100 to 1200": [1.5, 0.144, 0.1, 0.04, 4.4], "1200 to 1300": [0.1, 0.092, 0.0, 0.02, 0.2]}}, "dielectric_response": {"method": "Perturbation theory in r²SCAN+rVV10 by our DFT code, on a shifted 2×2×2 mesh, with the ions' part from the harmonic modes at Γ. One soft mode can dominate that part in a cell, so these are medians over every cell.", "known_error": "These weren't themselves checked against measurements. In 356 oxide cells both constants were a median 2% above those of a method in VASP, whose static constant erred by about 25% against measured oxides. That one was 1.6 to 1.8 times too high for five of nine films with much La or Zr, and only 0.4 to 0.6 of the four highest measured constants, those of Nb₂O₅, SrTa₂O₆, LaLuO₃ and a bismuth borate.", "electronic_dielectric_constant": 2.7, "static_dielectric_constant": 8.06, "mean_born_charges_e": {"Al": 2.77, "O": -1.79, "Si": 3.17}}, "run_times": ["r²SCAN+rVV10 relaxation, perturbation theory with a field and Allen–Feldman sums in our DFT code, 6 runs (101 to 104 atoms): 319 to 420 s each on 16 vCPUs (AMD EPYC)."]}